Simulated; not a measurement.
{"formula": "SrSn2Se4", "space_group": "Fdd2", "property": "a calculation that gave no result", "of": "relaxed structure and ground state", "method": {"name": "OFR2", "program": "VASP 6.6.1", "in_general": "The crystal is relaxed with density functional theory in VASP, a plane-wave PAW code, using OFR2, a meta-GGA functional that takes the density's Laplacian in place of the orbitals' kinetic energy, with spin. DFT starts from a learned potential's guess (PET-MAD or PET-OMat) where that lies near the starting structure, and from the starting structure too where the guess goes far. A few collinear magnetic orders are tried wherever a moment survives, and the relaxation keeps the starting symmetry unless such an order lowers it. All this is at 0 K, for perfectly ordered crystals, without zero-point energy, spin–orbit coupling, a Hubbard U or long-range dispersion forces. VASP gives the energies, forces and stresses, and our own optimiser moves the atoms and the cell, with the stress corrected for the finite cutoff. In our tests 14 of 17 magnets with up to four atoms gave a result, for 4 to 38 core-hours each, and most larger ones hadn't after three hours on 16 CPUs. Its stress missed its energy's slope by enough to move the volumes of elemental H, Mn and Fe by 4 to 5%, and its forces on Zr were noisy by up to 0.08 eV/Å. Two elements that it doesn't take here converged in it to energies that seem too low by over 0.1 eV per atom, and a compound could do the same."}, "notes": ["Its times may leave out other runs that it had begun."], "structure": {"relaxed_in": null, "starting_structure": "a measured one from the Crystallography Open Database", "before_relaxation": {"space_group": "Fdd2", "cell": {"a": 21.892, "b": 21.893, "c": 13.547}, "sites": [["Sr", "8a", 0, 0, 0], ["Sr", "8a", 0, 0, 0.4948], ["Sr", "16b", 0.0018, 0.2473, 0.9958], ["Sn", "16b", 0.0683, 0.1254, 0.2067], ["Sn", "16b", 0.0741, 0.3748, 0.2785], ["Sn", "16b", 0.1127, 0.3761, 0.7489], ["Sn", "16b", 0.114, 0.1246, 0.7488], ["Se", "16b", 0.0317, 0.3755, 0.6107], ["Se", "16b", 0.0337, 0.1231, 0.8794], ["Se", "16b", 0.0359, 0.127, 0.3844], ["Se", "16b", 0.0369, 0.3743, 0.0979], ["Se", "16b", 0.1205, 0.2153, 0.6332], ["Se", "16b", 0.121, 0.0355, 0.6299], ["Se", "16b", 0.1222, 0.2156, 0.1301], ["Se", "16b", 0.1227, 0.034, 0.1329]]}}, "notes_on_the_results": {"notes": ["The electrons did not reach self-consistency."]}, "run_times": {"this_calculation": ["The learned potential PET-MAD, first guess at the structure, which DFT may not use (56 atoms): 29 s on 4 vCPUs (AMD EPYC).", "VASP, OFR2 single point, with its SCF unconverged, 4 runs (56 atoms, 4 k-points, spin-polarised, light settings): 4.3 to 6.0 h each on 16 vCPUs (AMD EPYC), summing to 20 h.", "VASP, check of an input that wasn't run, unfinished, 2 runs: 2 s each on 16 vCPUs (AMD EPYC).", "Together these used 319 vCPU-hours."]}}